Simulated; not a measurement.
{"formula": "C18H24N2O10S2", "space_group": "P-1", "property": "Bader charges", "method": {"name": "r²SCAN+rVV10, with Bader's analysis of the density", "program": "our DFT code", "known_error": "In our tests on over 100 crystals, our DFT code's and VASP's mean charges of an element differed by 0.01 e in the median, and by about 0.3 e at most, in perchlorates, where our DFT code's match a calculation with all the electrons."}, "notes": ["Sites are numbered by element in the order of the structure's list, and are given only where an element's atoms differ by 0.05 e or more.", "A Bader charge is not an oxidation state: in a salt it's usually smaller, and in an alloy it also counts how the atoms share the space.", "Our own script averages the atoms' charges, and gives any maximum of the density on a bond between two like atoms of a non-metal or metalloid to those atoms.", "The remaining notes are on the crystal's structure and ground state.", "In a crystal of molecules, the gap in r²SCAN+rVV10 was typically 35 to 45% narrower than by G₀W₀ in our tests."], "structure": {"cell": {"a": 5.249, "b": 7.178, "c": 13.35, "alpha": 98.76, "beta": 90.47, "gamma": 97.82}, "sites": [["C", "2i", 0.0141, 0.4313, 0.2654], ["C", "2i", 0.0475, 0.5361, 0.5526], ["C", "2i", 0.0934, 0.1481, 0.8223], ["C", "2i", 0.1026, 0.4993, 0.3641], ["C", "2i", 0.1424, 0.0934, 0.633], ["C", "2i", 0.2319, 0.6697, 0.7519], ["C", "2i", 0.2714, 0.1673, 0.7345], ["C", "2i", 0.291, 0.6438, 0.5725], ["C", "2i", 0.3839, 0.709, 0.6708], ["H", "2i", 0, 0.0025, 0.8206], ["H", "2i", 0.0572, 0.7613, 0.1775], ["H", "2i", 0.1234, 0.2058, 0.9801], ["H", "2i", 0.1361, 0.4544, 0.202], ["H", "2i", 0.2095, 0.0563, 0.4901], ["H", "2i", 0.2926, 0.5805, 0.3755], ["H", "2i", 0.3411, 0.3429, 0.9235], ["H", "2i", 0.374, 0.1123, 0.9249], ["H", "2i", 0.3526, 0.3162, 0.7346], ["H", "2i", 0.4355, 0.0901, 0.7408], ["H", "2i", 0.4126, 0.6783, 0.5111], ["H", "2i", 0.4259, 0.21, 0.3157], ["O", "2i", 0.085, 0.9769, 0.3784], ["O", "2i", 0.1485, 0.7547, 0.9438], ["O", "2i", 0.2988, 0.111, 0.5576], ["O", "2i", 0.4931, 0.5677, 0.8932], ["O", "2i", 0.4543, 0.0959, 0.121], ["N", "2i", 0.2436, 0.2063, 0.9195], ["S", "2i", 0.3633, 0.7299, 0.8769]], "relaxed_in": "r²SCAN+rVV10", "starting_structure": "a measured one from the Crystallography Open Database"}, "values": {"mean_charges_e": {"C": 0.18, "H": 0.24, "O": -1.34, "N": -1.16, "S": 3.41}, "charges_of_unlike_sites_e": {"C1": -0.03, "C2": -0.01, "C3": 0.32, "C4": -0.04, "C5": 1.67, "C6": -0.22, "C7": -0.01, "C8": -0.04, "C9": -0.03, "H1": 0.1, "H2": 0.06, "H3": 0.52, "H4": 0.12, "H5": 0.66, "H6": 0.06, "H7": 0.52, "H8": 0.5, "H9": 0.07, "H10": 0.09, "H11": 0.08, "H12": 0.1, "O1": -1.25, "O2": -1.42, "O3": -1.24, "O4": -1.4, "O5": -1.41}, "mean_basin_volumes_Å3": {"C": 9.3, "H": 4.6, "O": 17.3, "N": 12.7, "S": 4.9}}, "ground_state": {"method": "r²SCAN+rVV10", "program": "our DFT code", "energy_above_hull_meV_per_atom": 150, "magnetic_order": "none"}, "notes_on_the_results": {"notes": ["The remaining notes are on the crystal's structure and ground state.", "Its volume ends 6% smaller than in the measured structure from which it began. The calculation leaves out thermal and zero-point expansion."]}, "run_times": {"this_property": ["Our DFT code, r²SCAN+rVV10 single point with Bader charges (56 atoms, 80 k-points): 32 s on 16 vCPUs (AMD EPYC)."]}}